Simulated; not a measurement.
{"formula": "LaYScMg", "space_group": "F-43m", "property": "optical response and colour of a metal", "method": {"name": "r²SCAN", "program": "dft", "known_error": "In our tests on 21 metals, its reflectance near 633 nm missed the measured one by 4 percentage points in the median, but by 19 to 28 in copper, TiN and AuAl₂, and in an earlier test by 38 in VN."}, "notes": ["The spectrum is that of independent particles, without local fields or spin–orbit coupling. The free electrons' damping isn't calculated, but taken as 0.1 eV. The transitions between bands are smeared by 0.1 eV, and their lifetimes, which would smooth peaks and dips, are left out.", "A reflectance is a flat surface's at normal incidence, and the colour is that of its mirror reflection in daylight. They and ε are means over polarisations. The film is free-standing and has that mean ε, and the sunlight is AM1.5G. The sphere is far smaller than the wavelength, and a value for a range is a mean over photon energy. The dip is the lowest clear local minimum from 390 to 750 nm, and its place is only rough.", "These are the figures of the magnetic order that is given, and can change much with that order. The plasma energy and colour can be far off if the moments are false. r²SCAN misplaces the f levels of La, so the transitions from or to them are unreliable.", "The lowest plasmon is taken as the first energy at which ε₁ rises through zero with an ε₂ under 2, or under 5 if that zero is sharp. The strongest peak of energy loss can lie far higher. Over 8 eV ε₁ often grazes zero, so the plasmon can be many eV wide, and another zero could have counted. Its energy hasn't been tested against measurement."], "caution": "The crystal's structure or ground state is in some doubt; see the notes after the results.", "structure": {"cell": {"a": 7.8}, "sites": [["La", "4a", 0, 0, 0], ["Y", "4b", 0.5, 0.5, 0.5], ["Sc", "4c", 0.25, 0.25, 0.25], ["Mg", "4d", 0.75, 0.75, 0.75]], "relaxed_in": "r²SCAN", "starting_structure": "a calculated one from the Alexandria database"}, "values": {"unscreened_plasma_energy_of_free_electrons_eV": 2.71, "lowest_plasmon_eV": 11.43, "interband_onset_eV": null, "reflectance_percent": {"450 nm": 59, "550 nm": 55, "633 nm": 59, "650 nm": 58}, "permittivity_at_633_nm": {"ε1": -4.2, "ε2": 22}, "dip_in_reflectance": {"wavelength_nm": 550, "reflectance_percent": 55}, "interband_ε2": {"0.5 eV": 56, "0.75 eV": 40, "1 eV": 30, "1.25 eV": 34, "1.5 eV": 25, "2 eV": 21, "3 eV": 11, "5 eV": 3.8}, "plasmonic_quality_−ε1/ε2_at_633_nm": 0.19, "colour_CIELAB": {"L*": 80, "a*": 4, "b*": -1, "C*": 4}, "sunlight_absorbed_by_an_opaque_piece_percent": 40, "daylight_through_a_10_nm_film_percent": 26, "absorption_of_a_small_sphere_in_water_um2_per_um3": {"400 to 700 nm": 17, "700 to 1350 nm": 5.2}, "mean_interband_ε2_from_800_to_2500_nm": 36}, "ground_state": {"method": "r²SCAN", "program": "dft", "energy_above_hull_meV_per_atom": 86, "magnetic_order": "ferromagnetic", "kind_of_order_is_decided_in_this_method": false}, "notes_on_the_results": {"notes": ["The mean ε₁ first rises through zero at 0.48 eV, but with an ε₂ of 61 that is too damped to count as a plasmon. The lowest zero that is sharp, or has little loss, is the plasmon at 11.43 eV.", "Up to 8 eV, the mean ε₂ of the transitions between bands has a local peak of 3.4 at 7.5 eV. It is already over 1 at 0.3 eV, the lowest energy that is looked at, so no onset is given. A clear window, in which it stays under 1 just above the plasmon, is looked for only where the plasmon lies under 5 eV.", "The absorption of a small sphere of it in water has no strong, clear peak between 0.5 and 5 eV, but rises to 125 μm² per μm³ by 5 eV. The sphere's plasmon needs ε₁ near −3.5 and a small ε₂.", "The remaining notes are on the crystal's structure and ground state.", "The magnetic order is undecided, since the lowest states are too close to rank with confidence. DFT often gives a metal weak moments that the real one lacks, so this one's may not be real."]}, "run_times": {"this_property": ["r²SCAN single point with independent-particle optics (4 atoms, 12×12×12 k-mesh, 78 bands, k·p interpolation between the k-points, spin-polarised): 51 s on 4 vCPUs (AMD EPYC)."]}}